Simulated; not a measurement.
{"material": "amorphous SiO₂/largely crystalline HfO₂ with an oxide layer of 75% Lu and 25% Ho", "family": "dipole layers between amorphous silica and largely crystalline hafnia", "design": {"dopant": "Ho", "codopant": "Lu", "share": 75}, "added_cations_1e14_per_cm2": {"Ho": 1.81, "Lu": 5.44}, "method": "Learned potentials made this structure. NEP89 quenched the two films, and PET-MAD relaxed them, and then, with every mass set to 25 u, melted the middle of the stack at 5000 K, held it at 3200 K for 4.5 ps, cooled it to 1400 K in 9 ps and then to 100 K, and relaxed it. r²SCAN in our DFT code at 500 eV (PAW, Γ point, dipole correction) then relaxed it for up to 12 steps, towards 0.12 eV/Å. Atoms tagged 0 stayed where the potentials put them, and those tagged 2 moved as one body. The undoped stacks' and crystalline oxides' values were calculated beforehand in our DFT code, with the same PAW files. A threshold shift is the vacuum step of a blank, which is the same stack with a layer of HfO₂, less this stack's. The learned potential is poor for open 4f shells, so it melted Y in place of Ho, and only the DFT relaxation tells the two apart. There Ho is trivalent, with its 4f electrons held in the core, so their levels are left out of the gap.", "check_against_measurements": "This method missed its check: for six elements, differences between mean shifts were 0.32 V off, where 0.25 was allowed and predicting no change gives 0.44. That supports a large change's direction, and not its size. The other quantities are unchecked. No measured shift was compared for Ho. No measured shift was compared for Lu.", "limits": "There is no silicon channel, gate metal or fixed charge, and the layer was put at the interface by hand. The potentials have no explicit long-range electrostatics. PET-MAD's energies favour large dipoles more than r²SCAN's do, so it probably exaggerates differences between layers. The slab's free faces can set its gap. The melt's height is fixed by an assumed volume for each oxide, which the added thickness mostly repeats.", "note": "This is one small glass. Its step scatters from glass to glass by 0.6 to 1.2 V, depending on the layer, so only the mean of many is a prediction. A state's shares are as our DFT code divides it among the atoms, and another division would give other shares.", "caution": "Some of these results are doubtful; see the notes after them.", "zero_of_the_shifts": "The blank only adds HfO₂ to HfO₂, which should shift nothing, yet its vacuum step lies 0.26 ± 0.05 V from that of the stack with no layer, for an unknown cause. So the zero of these shifts is unsure by about that much, and those from the blank were mostly more negative than the measured ones. This layer's mean shift is negative from the blank and positive from the stack with no layer, so the calculation doesn't show which way it moves a threshold.", "threshold_shift_of_all_cells_V": {"mean": -0.136, "standard_error": 0.077, "cells": 128, "mean_from_the_stack_with_no_layer": 0.129}, "r2SCAN": {"vacuum_step_hafnia_less_silica_eV": -0.95, "slab_gap_eV": 3.963, "highest_filled_state_shares": {"Si": 0.02, "O": 0.93, "Hf": 0.0, "Lu": 0.05, "Ho": 0.0}, "lowest_empty_state_shares": {"Si": 0.02, "O": 0.46, "Hf": 0.44, "Lu": 0.06, "Ho": 0.02}, "threshold_shift_V": -1.452, "largest_force_left_eV_per_angstrom": 0.086, "dopants": {"Ho": {"effective_coordination_number": 4.5, "oxygen_bond_angstrom": 2.246, "share_of_its_oxygens_on_Si": 0.36, "share_of_its_oxygens_on_Hf": 0.64}, "Lu": {"effective_coordination_number": 5.05, "oxygen_bond_angstrom": 2.182, "share_of_its_oxygens_on_Si": 0.38, "share_of_its_oxygens_on_Hf": 0.69}}, "Si_O_Si_bridges": 41, "oxygens_on_one_Si": 14, "O_O_bonds": 0}, "structure_from_the_learned_potentials": {"cell_angstrom": [10.5, 10.5, 29.0], "elements": "Si O O O O O Si Si Si O O Si O O O O Si O Si O O Si Si O O O Si O O Si O O Si Si O Si O Si O O Si Si Si O O O O O Si O O O O O O O O O Si O O O Si O Si O Si O O O Si O Hf Hf Hf O O O O O O O O O O O O Hf Hf Hf O O Hf Hf Hf O Hf Hf O Hf Hf O O O O O Hf O O O Hf Hf O Hf O O O Hf O Hf O O O O O O O O Hf O O O O O O Hf Hf Hf O Hf O O O O Lu Lu O O O O Lu Ho O O Lu O Lu O Lu Ho O O O O", "tags": "11100010111010010101100000010100011110001100100101010010101101101001010122221122211221111112112221212121112211112111221221111222221221212221112211111111111111111111", "positions_angstrom": [[7.055, 4.28, 13.416], [9.004, 5.342, 9.909], [3.629, 0.288, 9.612], [1.648, 9.165, 5.662], [3.771, 7.743, 5.284], [7.476, 1.032, 5.925], [2.798, 3.948, 10.927], [8.667, 5.42, 8.338], [2.358, 5.642, 17.887], [10.341, 5.718, 12.214], [3.8, 5.191, 11.121], [5.131, 8.196, 6.071], [8.312, 1.088, 11.995], [7.151, 5.95, 8.218], [3.136, 3.356, 7.227], [1.222, 8.267, 13.637], [9.757, 3.975, 6.315], [5.49, 4.576, 13.03], [4.71, 3.02, 7.199], [3.746, 2.505, 10.953], [2.052, 4.155, 9.495], [0.182, 9.459, 6.278], [2.316, 7.725, 5.98], [6.136, 0.165, 7.947], [9.752, 8.157, 5.94], [8.655, 4.036, 7.504], [6.038, 0.501, 6.387], [7.243, 2.745, 13.945], [9.465, 2.635, 5.51], [8.885, 5.643, 11.509], [4.958, 1.707, 6.261], [1.26, 6.576, 5.561], [10.224, 6.617, 6.125], [3.258, 9.447, 10.542], [4.201, 2.296, 18.042], [4.587, 1.638, 9.845], [6.028, 8.856, 10.158], [5.891, 5.716, 7.229], [1.317, 1.88, 8.528], [0.708, 3.971, 7.032], [6.614, 10.228, 9.497], [4.457, 5.754, 12.529], [0.189, 0.71, 8.687], [9.818, 6.382, 7.697], [9.9, 9.546, 12.164], [0.458, 9.828, 7.853], [9.933, 0.17, 5.562], [5.971, 0.978, 10.432], [9.016, 1.282, 6.278], [9.516, 3.764, 16.176], [6.062, 6.858, 6.055], [10.415, 0.673, 10.261], [9.345, 1.273, 7.899], [4.539, 5.926, 8.12], [3.444, 7.988, 9.836], [2.402, 7.455, 7.59], [7.476, 5.309, 14.607], [9.585, 5.311, 5.387], [9.157, 0.076, 11.105], [8.115, 6.966, 12.024], [4.741, 8.423, 7.641], [1.789, 9.518, 11.194], [0.985, 9.525, 12.629], [5.104, 2.772, 8.743], [5.618, 8.596, 11.749], [5.697, 9.625, 5.564], [1.774, 3.389, 8.098], [8.012, 4.38, 12.117], [5.662, 4.224, 6.629], [5.32, 7.066, 12.105], [3.788, 7.325, 8.397], [8.185, 10.088, 9.858], [4.349, 4.578, 23.276], [7.849, 9.83, 23.295], [6.099, 1.913, 22.18], [7.849, 0.798, 21.902], [1.529, 4.636, 16.845], [6.757, 7.624, 15.409], [6.1, 8.536, 23.664], [4.35, 3.325, 21.692], [7.853, 8.579, 21.709], [1.511, 0.293, 13.539], [3.303, 6.046, 13.583], [6.097, 5.725, 23.709], [6.096, 0.479, 23.716], [9.677, 8.934, 18.066], [6.107, 7.461, 19.913], [0.792, 3.389, 19.639], [4.315, 8.245, 19.212], [9.909, 5.555, 16.986], [3.84, 6.299, 17.636], [4.349, 0.797, 21.894], [7.993, 8.043, 19.084], [9.618, 0.518, 18.428], [4.348, 9.832, 23.291], [0.848, 0.799, 21.895], [0.849, 4.579, 23.282], [7.863, 3.461, 19.549], [4.351, 8.577, 21.708], [6.097, 0.585, 18.616], [7.847, 4.577, 23.28], [5.825, 0.847, 16.642], [2.599, 0.482, 23.712], [1.929, 3.635, 12.227], [10.142, 6.492, 15.227], [5.906, 8.889, 17.722], [2.6, 7.168, 22.189], [9.595, 3.286, 23.655], [9.582, 2.083, 20.072], [4.442, 10.242, 19.397], [4.403, 3.506, 19.578], [0.847, 8.331, 19.366], [9.602, 8.538, 23.665], [4.379, 2.247, 15.892], [9.6, 7.368, 20.074], [9.623, 4.45, 18.998], [7.85, 6.053, 21.896], [9.598, 1.916, 22.184], [0.862, 2.101, 18.179], [9.6, 7.169, 22.19], [2.601, 5.726, 23.71], [2.723, 2.936, 14.911], [0.78, 10.334, 19.403], [9.736, 1.008, 16.477], [2.615, 2.245, 20.128], [2.6, 3.286, 23.647], [0.844, 3.326, 21.698], [9.6, 0.481, 23.716], [2.599, 1.915, 22.178], [7.848, 3.326, 21.695], [2.555, 0.878, 16.403], [9.599, 5.726, 23.71], [0.85, 6.05, 21.896], [2.553, 4.639, 19.214], [0.849, 8.576, 21.708], [5.961, 9.384, 15.739], [0.849, 9.832, 23.291], [6.1, 7.168, 22.188], [6.098, 3.284, 23.649], [6.719, 0.872, 13.167], [6.149, 4.469, 19.027], [6.038, 2.099, 20.066], [4.35, 6.051, 21.891], [2.599, 8.538, 23.662], [2.609, 0.658, 18.563], [0.91, 2.54, 16.142], [1.031, 6.642, 18.041], [7.79, 2.058, 18.127], [2.636, 7.472, 20.074], [2.541, 8.978, 17.942], [1.207, 6.097, 13.656], [6.141, 5.766, 16.645], [7.416, 0.197, 14.85], [4.232, 9.493, 11.842], [7.933, 2.171, 15.961], [6.581, 9.327, 12.816], [2.86, 1.905, 13.101], [4.82, 1.428, 13.961], [8.342, 7.192, 14.073], [2.204, 9.374, 15.656], [5.704, 3.693, 16.128], [7.786, 10.144, 19.15], [4.163, 9.126, 15.167], [8.12, 6.447, 17.652]]}, "structure_after_r2SCAN": {"cell_angstrom": [10.5, 10.5, 29.0], "elements": "Si O O O O O Si Si Si O O Si O O O O Si O Si O O Si Si O O O Si O O Si O O Si Si O Si O Si O O Si Si Si O O O O O Si O O O O O O O O O Si O O O Si O Si O Si O O O Si O Hf Hf Hf O O O O O O O O O O O O Hf Hf Hf O O Hf Hf Hf O Hf Hf O Hf Hf O O O O O Hf O O O Hf Hf O Hf O O O Hf O Hf O O O O O O O O Hf O O O O O O Hf Hf Hf O Hf O O O O Lu Lu O O O O Lu Ho O O Lu O Lu O Lu Ho O O O O", "tags": "11100010111010010101100000010100011110001100100101010010101101101001010122221122211221111112112221212121112211112111221221111222221221212221112211111111111111111111", "positions_angstrom": [[7.06, 4.379, 13.285], [9.088, 5.312, 9.867], [3.617, 0.303, 9.574], [1.648, 9.165, 5.662], [3.771, 7.743, 5.284], [7.476, 1.032, 5.925], [2.766, 4.02, 10.872], [8.667, 5.42, 8.338], [2.372, 5.77, 17.504], [10.369, 5.8, 12.178], [3.771, 5.261, 11.033], [5.131, 8.196, 6.071], [8.372, 1.169, 11.89], [7.151, 5.95, 8.218], [3.136, 3.356, 7.227], [1.274, 8.258, 13.532], [9.757, 3.975, 6.315], [5.514, 4.627, 12.838], [4.71, 3.02, 7.199], [3.703, 2.558, 10.875], [2.018, 4.217, 9.451], [0.182, 9.459, 6.278], [2.316, 7.725, 5.98], [6.136, 0.165, 7.947], [9.752, 8.157, 5.94], [8.655, 4.036, 7.504], [6.038, 0.501, 6.387], [7.208, 2.831, 13.771], [9.465, 2.635, 5.51], [8.94, 5.688, 11.436], [4.958, 1.707, 6.261], [1.26, 6.576, 5.561], [10.224, 6.617, 6.125], [3.235, 9.452, 10.489], [4.202, 2.399, 17.73], [4.568, 1.647, 9.827], [5.988, 8.882, 10.096], [5.891, 5.716, 7.229], [1.317, 1.88, 8.528], [0.708, 3.971, 7.032], [6.611, 10.243, 9.478], [4.463, 5.804, 12.428], [0.189, 0.71, 8.687], [9.818, 6.382, 7.697], [9.866, 9.514, 12.116], [0.458, 9.828, 7.853], [9.933, 0.17, 5.562], [5.954, 0.988, 10.442], [9.016, 1.282, 6.278], [9.551, 3.862, 15.89], [6.062, 6.858, 6.055], [10.435, 0.666, 10.254], [9.345, 1.273, 7.899], [4.539, 5.926, 8.12], [3.446, 7.982, 9.829], [2.402, 7.455, 7.59], [7.465, 5.432, 14.449], [9.585, 5.311, 5.387], [9.162, 0.078, 11.064], [8.131, 7.021, 11.833], [4.741, 8.423, 7.641], [1.747, 9.483, 11.084], [0.968, 9.49, 12.528], [5.104, 2.772, 8.743], [5.588, 8.648, 11.685], [5.697, 9.625, 5.564], [1.774, 3.389, 8.098], [8.066, 4.435, 12.029], [5.662, 4.224, 6.629], [5.318, 7.122, 12.031], [3.788, 7.325, 8.397], [8.178, 10.085, 9.834], [4.362, 4.69, 22.934], [7.862, 9.942, 22.952], [6.112, 2.025, 21.837], [7.862, 0.91, 21.56], [1.57, 4.837, 16.374], [6.771, 7.747, 15.187], [6.114, 8.648, 23.321], [4.363, 3.437, 21.349], [7.866, 8.692, 21.367], [1.479, 0.287, 13.393], [3.35, 6.08, 13.522], [6.11, 5.837, 23.367], [6.109, 0.591, 23.373], [9.684, 9.045, 17.751], [6.11, 7.563, 19.592], [0.822, 3.501, 19.318], [4.326, 8.37, 18.91], [9.883, 5.661, 16.752], [3.853, 6.442, 17.292], [4.362, 0.909, 21.552], [7.996, 8.168, 18.791], [9.636, 0.617, 18.121], [4.362, 9.944, 22.949], [0.862, 0.911, 21.553], [0.862, 4.691, 22.939], [7.875, 3.572, 19.225], [4.364, 8.689, 21.366], [6.111, 0.689, 18.303], [7.861, 4.689, 22.938], [5.84, 0.984, 16.347], [2.612, 0.594, 23.37], [1.883, 3.698, 12.149], [10.098, 6.643, 15.045], [5.927, 9.036, 17.44], [2.614, 7.28, 21.846], [9.609, 3.398, 23.312], [9.599, 2.19, 19.737], [4.443, 10.364, 19.078], [4.42, 3.626, 19.24], [0.86, 8.442, 19.048], [9.615, 8.65, 23.323], [4.414, 2.395, 15.623], [9.616, 7.473, 19.742], [9.642, 4.555, 18.692], [7.863, 6.165, 21.554], [9.611, 2.028, 21.841], [0.894, 2.237, 17.848], [9.614, 7.281, 21.847], [2.614, 5.838, 23.367], [2.748, 3.041, 14.649], [0.794, 10.448, 19.085], [9.792, 1.081, 16.169], [2.627, 2.369, 19.795], [2.613, 3.398, 23.305], [0.858, 3.438, 21.355], [9.613, 0.593, 23.374], [2.612, 2.027, 21.836], [7.862, 3.438, 21.352], [2.557, 0.962, 16.085], [9.612, 5.838, 23.367], [0.864, 6.162, 21.553], [2.556, 4.731, 18.801], [0.862, 8.688, 21.365], [5.978, 9.506, 15.449], [0.862, 9.945, 22.948], [6.113, 7.28, 21.846], [6.111, 3.396, 23.306], [6.703, 0.988, 12.949], [6.164, 4.583, 18.691], [6.057, 2.222, 19.731], [4.364, 6.163, 21.548], [2.612, 8.65, 23.319], [2.621, 0.769, 18.23], [0.933, 2.637, 15.82], [1.029, 6.729, 17.745], [7.818, 2.156, 17.818], [2.646, 7.576, 19.743], [2.539, 9.08, 17.632], [1.244, 6.037, 13.655], [6.134, 5.918, 16.394], [7.455, 0.306, 14.604], [4.194, 9.53, 11.792], [8.025, 2.232, 15.69], [6.578, 9.404, 12.7], [2.833, 1.892, 12.928], [4.811, 1.498, 13.707], [8.374, 7.339, 13.874], [2.242, 9.447, 15.406], [5.627, 3.892, 15.852], [7.808, 10.266, 18.846], [4.186, 9.225, 14.893], [8.104, 6.543, 17.392]]}, "notes_on_the_results": {"known_limit": "Where our DFT code holds a lanthanide's 4f shell in the core, it uses pslibrary's PAW files with an added f projector. That projector was set by agreement with VASP, so a repeat in VASP isn't wholly independent. "}, "run_times": ["melt and quench of 2 cells with the learned potential PET-MAD, 64 runs (164 atoms): 2,231 to 6,120 s each on 4 vCPUs (AMD EPYC, Intel Xeon).", "r²SCAN relaxation in our DFT code, 128 runs (164 atoms): 119 to 1,340 s each on 16 vCPUs (AMD EPYC, Intel Xeon).", "HSE06 single point in our DFT code, 4 runs (164 atoms): 562 to 1,025 s each on 16 vCPUs (AMD EPYC, Intel Xeon)."]}